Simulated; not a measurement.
{"material": "amorphous SiO₂/largely crystalline HfO₂ with an oxide layer of 50% Nb and 50% W", "family": "dipole layers between amorphous silica and largely crystalline hafnia", "design": {"dopant": "W", "codopant": "Nb", "share": 50}, "added_cations_1e14_per_cm2": {"Nb": 3.63, "W": 3.63}, "method": "Learned potentials made this structure. NEP89 quenched the two films, and PET-MAD relaxed them, and then, with every mass set to 25 u, melted the middle of the stack at 5000 K, held it at 3200 K for 4.5 ps, cooled it to 1400 K in 9 ps and then to 100 K, and relaxed it. r²SCAN at 500 eV (PAW, Γ point, dipole correction) then relaxed it for up to 12 steps, towards 0.12 eV/Å. Atoms tagged 0 stayed where the potentials put them, and those tagged 2 moved as one body. The undoped stacks' and crystalline oxides' values were calculated beforehand in the DFT code, with the same PAW files. A threshold shift is the vacuum step of a blank, which is the same stack with a layer of HfO₂, less this stack's.", "check_against_measurements": "This method missed its check: for six elements, differences between mean shifts were 0.32 V off, where 0.25 was allowed and predicting no change gives 0.44. That supports a large change's direction, and not its size. The other quantities are unchecked. No measured shift was compared for Nb. No measured shift was compared for W.", "limits": "There is no silicon channel, gate metal or fixed charge, and the layer was put at the interface by hand. The potentials have no explicit long-range electrostatics. PET-MAD's energies favour large dipoles more than r²SCAN's do, so it probably exaggerates differences between layers. The slab's free faces can set its gap. The melt's height is fixed by an assumed volume for each oxide, which the added thickness mostly repeats.", "note": "This is one small glass. Its step scatters from glass to glass by 0.6 to 1.2 V, depending on the layer, so only the mean of many is a prediction. A state's shares are as the DFT code divides it among the atoms, and another division would give other shares.", "zero_of_the_shifts": "The blank only adds HfO₂ to HfO₂, which should shift nothing, yet its vacuum step lies 0.26 ± 0.05 V from that of the stack with no layer, for an unknown cause. So the zero of these shifts is unsure by about that much, and those from the blank were mostly more negative than the measured ones. This layer's mean shift is negative from the blank and positive from the stack with no layer, so the calculation doesn't show which way it moves a threshold.", "threshold_shift_of_all_cells_V": {"mean": -0.251, "standard_error": 0.067, "cells": 125, "mean_from_the_stack_with_no_layer": 0.015}, "r2SCAN": {"vacuum_step_hafnia_less_silica_eV": -1.452, "slab_gap_eV": 2.842, "highest_filled_state_shares": {"Si": 0.0, "O": 0.95, "Hf": 0.04, "Nb": 0.0, "W": 0.0}, "lowest_empty_state_shares": {"Si": 0.0, "O": 0.36, "Hf": 0.05, "Nb": 0.01, "W": 0.57}, "threshold_shift_V": -0.466, "largest_force_left_eV_per_angstrom": 0.087, "dopants": {"Nb": {"effective_coordination_number": 3.94, "oxygen_bond_angstrom": 1.862, "share_of_its_oxygens_on_Si": 0.53, "share_of_its_oxygens_on_Hf": 0.18}, "W": {"effective_coordination_number": 5.07, "oxygen_bond_angstrom": 1.872, "share_of_its_oxygens_on_Si": 0.1, "share_of_its_oxygens_on_Hf": 0.76}}, "Si_O_Si_bridges": 41, "oxygens_on_one_Si": 14, "O_O_bonds": 0}, "structure_from_the_learned_potentials": {"cell_angstrom": [10.5, 10.5, 30.0], "elements": "Si Si O O Si O Si O O O O O Si O O O Si O O O O Si O O Si O O O O O Si O O O O O O Si O O Si O O O Si O O O O O O Si O Si O O O Si O Si Si O Si Si Si Si Si O Si O Si O O O O Hf O Hf O O Hf O O Hf Hf Hf O Hf Hf O Hf O O O O O O O O Hf Hf O O O Hf Hf O Hf O O O O O Hf O O Hf Hf O O O Hf O O O O O Hf O O O Hf Hf O O O O Hf Hf Hf O O O O O O Nb O W O O O O O W O W O O O Nb W O O O Nb O O Nb O O O O O", "tags": "111011001010100101001111001110011000111011100111001000000111101000000110222122221111121121111222212122212212221121122211112111211122212211212121111111111111111111111111111111", "positions_angstrom": [[9.508, 7.011, 11.359], [0.505, 4.426, 11.538], [9.526, 7.675, 9.874], [8.092, 8.083, 7.631], [0.215, 2.865, 8.971], [4.914, 7.938, 12.801], [3.524, 4.917, 7.656], [3.116, 3.634, 6.712], [4.06, 7.542, 9.154], [4.098, 6.416, 5.164], [4.596, 3.789, 11.397], [0.769, 2.7, 5.735], [9.318, 3.574, 13.896], [2.774, 8.664, 6.134], [2.64, 6.227, 7.297], [7.622, 1.321, 9.525], [5.498, 5.743, 5.797], [0.553, 4.147, 9.921], [1.29, 6.825, 5.209], [4.812, 10.078, 5.728], [4.881, 9.542, 10.525], [4.31, 6.128, 9.983], [0.26, 6.019, 11.623], [2.299, 9.345, 10.278], [6.309, 0.128, 5.923], [5.06, 5.32, 7.303], [10.053, 9.568, 14.636], [3.595, 6.292, 11.4], [3.52, 4.874, 9.251], [6.863, 2.955, 7.366], [2.055, 2.389, 6.692], [5.191, 2.206, 9.155], [1.831, 4.034, 12.348], [10.346, 6.828, 7.55], [1.585, 2.335, 8.25], [8.13, 5.674, 8.644], [3.094, 1.712, 10.781], [6.701, 1.056, 12.608], [5.516, 1.479, 11.633], [6.619, 6.899, 5.741], [8.427, 2.233, 10.578], [9.956, 1.953, 10.082], [8.13, 6.138, 11.328], [3.594, 10.123, 8.164], [2.75, 7.057, 5.904], [7.761, 3.724, 10.378], [5.901, 5.789, 10.046], [6.576, 9.937, 12.583], [6.418, 1.572, 5.163], [9.166, 7.465, 5.309], [0.87, 0.592, 12.394], [3.431, 10.082, 6.557], [10.021, 4.987, 5.798], [7.791, 7.989, 6.023], [2.642, 0.963, 6.193], [6.151, 4.342, 5.189], [6.517, 0.387, 7.508], [0.073, 8.193, 13.883], [1.678, 8.424, 13.536], [3.707, 9.093, 9.452], [4.598, 2.376, 10.657], [9.66, 3.036, 7.719], [7.434, 5.299, 10.1], [9.029, 7.041, 8.47], [10.364, 6.546, 5.939], [6.956, 3.012, 5.733], [6.589, 1.735, 8.393], [8.534, 3.008, 5.336], [9.867, 3.431, 6.144], [9.796, 3.645, 12.335], [5.132, 9.374, 12.124], [7.341, 9.453, 5.47], [5.933, 7.396, 24.83], [8.326, 9.145, 22.823], [3.126, 0.395, 24.778], [6.521, 6.534, 18.075], [5.604, 2.146, 23.019], [9.742, 0.392, 23.308], [5.933, 0.396, 24.831], [3.076, 9.147, 22.821], [3.548, 4.835, 12.715], [4.344, 2.35, 19.281], [9.44, 3.872, 21.153], [0.252, 0.621, 19.145], [8.198, 2.094, 20.728], [7.077, 9.145, 24.408], [1.606, 7.369, 21.028], [2.802, 2.077, 20.682], [4.491, 7.396, 23.304], [7.492, 10.476, 15.972], [2.88, 8.958, 20.808], [2.935, 8.649, 15.979], [9.88, 9.148, 19.226], [5.604, 5.645, 23.018], [3.075, 2.147, 22.821], [0.684, 0.392, 24.834], [3.075, 5.649, 22.822], [7.445, 7.91, 16.87], [8.374, 3.897, 24.782], [8.168, 5.614, 20.723], [1.829, 5.643, 24.409], [5.933, 3.897, 24.832], [0.354, 9.144, 23.021], [0.101, 4.353, 17.356], [7.078, 5.645, 24.409], [1.829, 2.144, 24.409], [6.805, 3.869, 21.187], [7.078, 2.145, 24.409], [0.683, 3.894, 24.837], [3.124, 3.896, 24.777], [4.305, 3.952, 21.164], [8.192, 5.621, 16.705], [8.325, 2.147, 22.824], [2.974, 5.684, 20.679], [2.176, 8.247, 18.747], [3.125, 7.396, 24.78], [9.741, 7.393, 23.309], [4.492, 3.897, 23.304], [4.276, 0.535, 21.202], [9.324, 7.428, 21.153], [9.5, 0.426, 21.029], [0.371, 3.94, 19.442], [0.353, 5.644, 23.022], [5.317, 8.88, 15.179], [3.775, 10.082, 12.873], [9.598, 5.646, 19.387], [0.353, 2.144, 23.024], [0.325, 7.261, 19.407], [1.653, 5.601, 19.18], [1.744, 0.211, 20.567], [0.685, 7.394, 24.834], [1.83, 9.142, 24.408], [9.741, 3.893, 23.31], [2.022, 0.115, 17.712], [8.374, 7.396, 24.783], [8.374, 0.394, 24.781], [4.171, 7.342, 21.179], [5.546, 0.502, 19.495], [4.493, 0.397, 23.306], [8.232, 9.178, 20.444], [5.604, 9.146, 23.018], [7.102, 4.797, 19.004], [8.325, 5.648, 22.824], [9.512, 2.237, 19.212], [3.356, 6.357, 14.241], [5.05, 7.852, 17.56], [6.201, 3.326, 14.855], [6.998, 0.315, 20.913], [6.231, 9.242, 16.682], [10.236, 4.496, 14.814], [1.798, 3.884, 20.991], [7.767, 4.067, 14.029], [10.258, 6.963, 14.84], [9.672, 8.126, 12.516], [9.917, 5.674, 16.331], [6.417, 1.568, 14.114], [5.607, 3.78, 19.737], [4.82, 10.47, 17.299], [0.077, 7.019, 17.352], [6.937, 9.75, 18.645], [2.351, 0.2, 11.642], [3.187, 9.327, 17.656], [1.518, 2.261, 19.098], [8.112, 1.61, 12.05], [4.161, 9.475, 19.341], [9.26, 0.463, 15.547], [4.72, 5.3, 19.079], [4.63, 4.008, 14.216], [3.505, 8.12, 14.158], [10.043, 0.606, 17.129], [7.183, 7.286, 19.792], [6.127, 3.416, 16.596], [9.362, 2.058, 14.562], [6.722, 2.259, 19.254]]}, "structure_after_r2SCAN": {"cell_angstrom": [10.5, 10.5, 30.0], "elements": "Si Si O O Si O Si O O O O O Si O O O Si O O O O Si O O Si O O O O O Si O O O O O O Si O O Si O O O Si O O O O O O Si O Si O O O Si O Si Si O Si Si Si Si Si O Si O Si O O O O Hf O Hf O O Hf O O Hf Hf Hf O Hf Hf O Hf O O O O O O O O Hf Hf O O O Hf Hf O Hf O O O O O Hf O O Hf Hf O O O Hf O O O O O Hf O O O Hf Hf O O O O Hf Hf Hf O O O O O O Nb O W O O O O O W O W O O O Nb W O O O Nb O O Nb O O O O O", "tags": "111011001010100101001111001110011000111011100111001000000111101000000110222122221111121121111222212122212212221121122211112111211122212211212121111111111111111111111111111111", "positions_angstrom": [[9.604, 7.044, 11.326], [0.594, 4.475, 11.462], [9.544, 7.71, 9.849], [8.092, 8.083, 7.631], [0.227, 2.873, 8.955], [5.205, 7.919, 12.668], [3.524, 4.917, 7.656], [3.116, 3.634, 6.712], [4.183, 7.538, 9.111], [4.098, 6.416, 5.164], [4.538, 3.706, 11.346], [0.769, 2.7, 5.735], [9.482, 3.631, 13.81], [2.774, 8.664, 6.134], [2.64, 6.227, 7.297], [7.649, 1.354, 9.517], [5.498, 5.743, 5.797], [0.593, 4.18, 9.854], [1.29, 6.825, 5.209], [4.812, 10.078, 5.728], [5.004, 9.555, 10.451], [4.378, 6.131, 9.958], [0.378, 6.072, 11.532], [2.392, 9.215, 10.278], [6.309, 0.128, 5.923], [5.06, 5.32, 7.303], [10.433, 9.575, 14.572], [3.681, 6.31, 11.386], [3.547, 4.895, 9.249], [6.863, 2.955, 7.366], [2.055, 2.389, 6.692], [5.186, 2.143, 9.166], [1.897, 4.066, 12.297], [10.346, 6.828, 7.55], [1.585, 2.335, 8.25], [8.13, 5.674, 8.644], [3.194, 1.462, 10.87], [6.829, 1.093, 12.635], [5.645, 1.503, 11.661], [6.619, 6.899, 5.741], [8.475, 2.253, 10.568], [9.996, 1.965, 10.074], [8.23, 6.155, 11.333], [3.594, 10.123, 8.164], [2.75, 7.057, 5.904], [7.803, 3.738, 10.393], [5.952, 5.756, 10.098], [6.794, 9.974, 12.498], [6.418, 1.572, 5.163], [9.166, 7.465, 5.309], [0.916, 0.537, 12.34], [3.431, 10.082, 6.557], [10.021, 4.987, 5.798], [7.791, 7.989, 6.023], [2.642, 0.963, 6.193], [6.151, 4.342, 5.189], [6.517, 0.387, 7.508], [0.414, 8.256, 13.719], [1.976, 8.608, 13.229], [3.791, 9.078, 9.428], [4.615, 2.258, 10.684], [9.66, 3.036, 7.719], [7.495, 5.307, 10.126], [9.029, 7.041, 8.47], [10.364, 6.546, 5.939], [6.956, 3.012, 5.733], [6.589, 1.735, 8.393], [8.534, 3.008, 5.336], [9.867, 3.431, 6.144], [9.863, 3.712, 12.229], [5.361, 9.394, 12.028], [7.341, 9.453, 5.47], [6.344, 7.506, 24.646], [8.736, 9.255, 22.638], [3.536, 0.505, 24.593], [6.95, 6.587, 17.88], [6.015, 2.256, 22.835], [10.153, 0.502, 23.124], [6.343, 0.506, 24.646], [3.486, 9.256, 22.636], [3.629, 4.835, 12.665], [4.773, 2.44, 19.092], [9.855, 3.983, 20.973], [0.682, 0.742, 18.98], [8.631, 2.205, 20.542], [7.487, 9.255, 24.223], [2.03, 7.482, 20.844], [3.24, 2.187, 20.496], [4.902, 7.506, 23.119], [7.909, 10.553, 15.838], [3.3, 9.064, 20.629], [3.314, 8.767, 15.798], [10.32, 9.265, 19.05], [6.015, 5.755, 22.834], [3.486, 2.257, 22.637], [1.094, 0.502, 24.649], [3.486, 5.759, 22.637], [7.863, 7.976, 16.685], [8.784, 4.006, 24.598], [8.604, 5.724, 20.536], [2.239, 5.753, 24.224], [6.343, 4.007, 24.648], [0.764, 9.254, 22.836], [0.604, 4.474, 17.16], [7.489, 5.755, 24.224], [2.239, 2.253, 24.224], [7.199, 3.967, 21.0], [7.488, 2.254, 24.224], [1.094, 4.004, 24.652], [3.534, 4.005, 24.592], [4.723, 4.038, 20.961], [8.636, 5.692, 16.567], [8.736, 2.256, 22.64], [3.407, 5.797, 20.486], [2.624, 8.34, 18.559], [3.536, 7.506, 24.595], [10.151, 7.503, 23.124], [4.903, 4.006, 23.12], [4.706, 0.643, 21.02], [9.737, 7.536, 20.961], [9.928, 0.546, 20.838], [0.817, 4.053, 19.263], [0.764, 5.753, 22.837], [5.745, 8.904, 15.002], [4.054, 10.059, 12.87], [10.05, 5.745, 19.217], [0.763, 2.254, 22.839], [0.75, 7.374, 19.215], [2.097, 5.724, 18.988], [2.181, 0.32, 20.388], [1.095, 7.503, 24.649], [2.24, 9.252, 24.223], [10.152, 4.003, 23.125], [2.475, 0.221, 17.553], [8.785, 7.506, 24.598], [8.785, 0.504, 24.596], [4.601, 7.456, 20.989], [5.998, 0.597, 19.328], [4.903, 0.507, 23.121], [8.646, 9.276, 20.222], [6.014, 9.256, 22.833], [7.556, 4.884, 18.843], [8.736, 5.757, 22.639], [9.951, 2.361, 19.034], [3.485, 6.438, 14.133], [5.474, 7.94, 17.407], [6.362, 3.395, 14.857], [7.432, 0.42, 20.741], [6.636, 9.288, 16.49], [10.449, 4.575, 14.644], [2.219, 4.001, 20.805], [7.93, 4.084, 14.03], [10.846, 6.986, 14.662], [9.852, 8.161, 12.474], [10.353, 5.77, 16.17], [6.531, 1.602, 14.145], [6.034, 3.875, 19.531], [5.254, 10.557, 17.091], [0.46, 7.159, 17.176], [7.369, 9.819, 18.492], [2.406, -0.04, 11.736], [3.633, 9.433, 17.485], [1.96, 2.372, 18.917], [8.22, 1.667, 12.06], [4.59, 9.59, 19.165], [9.672, 0.526, 15.418], [5.155, 5.409, 18.906], [4.861, 4.131, 14.139], [3.811, 8.172, 14.01], [10.493, 0.736, 16.974], [7.632, 7.375, 19.572], [6.297, 3.665, 16.598], [9.634, 2.119, 14.445], [7.166, 2.35, 19.063]]}, "run_times": ["melt and quench of 2 cells with the learned potential PET-MAD, 64 runs (174 atoms): 2,181 to 5,642 s each on 4 vCPUs (AMD EPYC, Intel Xeon).", "r²SCAN relaxation, 128 runs (174 atoms): 111 to 949 s each on 16 vCPUs (AMD EPYC, Intel Xeon).", "HSE06 single point, 4 runs (174 atoms): 442 to 530 s each on 16 vCPUs (AMD EPYC)."]}